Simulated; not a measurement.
{"formula": "CuRe2(NH3)4O8", "space_group": "P-1", "property": "band gap", "method": {"name": "HSE06, without phonons or spin–orbit coupling, but for the values that name the coupling", "program": "dft", "known_error": "In our tests on nine magnetic oxides of copper, HSE06's gap was always wider than the measured one, by 1.4 eV on average."}, "notes": ["The least direct gap is taken within one spin.", "HSE06's band edges were sought on its k-mesh, at points where the ground state's bands lie at or near their edges, and where its own levels pointed to a narrower gap. So a place that symmetry doesn't fix is usually taken from those bands, and is only rough.", "Excitations within a partly filled d shell can absorb light far below this gap.", "That is with the moments along c, and is only an estimate, since a magnet's band edges may be other states in the two methods.", "Coordinates of k are in the reciprocal axes of the conventional cell.", "The remaining notes are on the crystal's structure and ground state.", "r²SCAN binds monovalent Cu in oxides too weakly against divalent Cu and the metal, by about 0.1 eV for each Cu atom in our test against measurement. So it makes Cu₂O unstable against CuO and Cu, though the real one is stable.", "r²SCAN+rVV10 can choose the wrong magnetic order, or give one to a crystal that really has none."], "caution": "The crystal's structure or ground state is in some doubt; see the notes after the results.", "structure": {"cell": {"a": 6.448, "b": 6.682, "c": 7.31, "alpha": 67.28, "beta": 80.05, "gamma": 70.64}, "sites": [["Cu", "1a", 0, 0, 0], ["Re", "2i", 0.4091, 0.6477, 0.7178], ["O", "2i", 0.226, 0.8436, 0.542], ["O", "2i", 0.3077, 0.6905, 0.9398], ["O", "2i", 0.3338, 0.3109, 0.3481], ["O", "2i", 0.4185, 0.3774, 0.7353], ["N", "2i", 0.0295, 0.2274, 0.7254], ["N", "2i", 0.2254, 0.0745, 0.1031], ["H", "2i", 0.0022, 0.179, 0.6177], ["H", "2i", 0.0875, 0.6222, 0.2847], ["H", "2i", 0.1699, 0.1336, 0.2172], ["H", "2i", 0.1774, 0.2607, 0.6892], ["H", "2i", 0.2957, 0.1876, 0.9958], ["H", "2i", 0.3469, 0.9269, 0.1599]], "relaxed_in": "r²SCAN+rVV10", "starting_structure": "a calculated one from the Open Quantum Materials Database"}, "values": {"band_gap_eV": 3.87, "gap_type": "between opposite spins", "valence_top_at": "zone-boundary point k = (0, 0, 0.5)", "conduction_bottom_at": "near k = (0.32, 0.36, 0.34)", "least_direct_gap_eV": 3.96, "least_direct_gap_at": "zone-boundary point k = (0, 0.5, 0)", "band_gap_with_spin_orbit_eV": 3.86, "sizes_of_the_largest_moments_within_atomic_spheres_μB": {"Cu": 0.71}}, "ground_state": {"method": "r²SCAN+rVV10", "program": "dft", "energy_above_hull_meV_per_atom": 11, "band_gap_eV": 1.78, "band_gap_with_spin_orbit_eV": 1.77, "magnetic_order": "ferromagnetic", "kind_of_order_is_decided_in_this_method": false}, "notes_on_the_results": {"notes": ["The valence top is in the majority spin, and the conduction bottom in the other.", "The gap with spin–orbit coupling is HSE06's, less the 0.01 eV that the coupling takes from the gap in r²SCAN+rVV10 on this structure.", "The remaining notes are on the crystal's structure and ground state.", "The magnetic order is undecided, since the lowest states are too close to rank with confidence.", "The gap depends on the order: in r²SCAN+rVV10 and on the same k-points, another state, with opposed spins and no net moment, has a gap that is 0.12 eV wider."]}, "run_times": {"this_property": ["HSE06 single point with band energies (27 atoms, 36 k-points, bands at 9 k-points, spin-polarised): 41 s on 16 vCPUs (AMD EPYC)."]}}